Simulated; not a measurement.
{"formula": "CrRu5", "space_group": "Amm2", "property": "relaxed structure and formation energy", "method": {"name": "r²SCAN", "program": "dft", "known_error": "On magnetic metals in our tests, it missed measured formation enthalpies by 0.08 eV per atom and volumes by 2% on average. Its competing phases and elements may have used any of our builds. Put on one zero, their energies agreed within 0.13 meV per atom in nine of ten, but about one magnetic run in fifty ended in another state."}, "notes": ["A learned potential took the relaxation's first steps, and DFT finished it. No distortion of lower symmetry was looked for, except any that an order of spins or orbitals brings, so the crystal may be unstable against one.", "The hull is built from a list of measured and predicted phases of these elements, in the same method. Most of those were relaxed by a learned potential and then loosely by DFT, which in a few left the potential's cell as it was.", "In our tests the cohesive energies of 22 transition metals missed by 0.4 eV per atom on average, and a compound carries its elements' errors in proportion.", "The states at the Fermi level are averaged over about 0.1 eV.", "A label such as Ru1 counts that element's sites, in the structure's order.", "The formation energy is relative to antiferromagnetic bcc Cr and hcp Ru.", "r²SCAN puts the magnetic metals Cr, Fe and Co too low in energy beside many of their compounds, so one that has been made can seem unstable, most of all where that element is among its competing phases. In our tests, the formation energies of CoSb, Co₂P, Zr₂Co, HfCo₂, FeGe, FeSi and Cr₃Si lay about 0.1 to 0.2 eV per atom above measured ones, but those of Pt's alloys with Cr or Fe (CrPt₃, FePt, FePt₃ and Fe₃Pt) lay about as far below.", "r²SCAN can give a metal moments that are too large, or that the real one lacks, and can choose the wrong order."], "caution": "Some of these results are doubtful; see the notes after them.", "values": {"formation_energy_eV_per_atom": 0.041, "energy_above_hull_meV_per_atom": 41, "cohesive_energy_eV_per_atom": 5.79, "band_gap_eV": 0.0, "states_at_fermi_level_per_eV_per_atom": 0.87, "unenhanced_sommerfeld_coefficient_mJ_per_K2_per_mol_of_atoms": 2.06, "density_g_per_cm3": 11.53, "volume_Å3_per_atom": 13.38, "magnetic_order": "antiferromagnetic", "kind_of_order_is_decided_in_this_method": true, "net_moment_μB_per_formula_unit": 0.0, "dimensions_of_bonding": 3, "is_polar": true, "nearest_neighbours_Å": {"Cr–Ru": 2.62, "Ru–Ru": 2.63}, "neighbours": {"Cr": "10 Ru at 2.62 to 2.69 Å and 2 Cr at 2.70 Å [anticuboctahedron]", "Ru1": "10 Ru (4 at 2.63, 2 at 2.65 and 4 at 2.70 Å) and 2 Cr at 2.69 Å [anticuboctahedron]", "Ru2": "10 Ru (4 at 2.64, 2 at 2.65 and 4 at 2.70 Å) and 2 Cr at 2.68 Å [anticuboctahedron]", "Ru3": "2 Cr at 2.62 Å and 10 Ru (6 at 2.64, 2 at 2.70 and 2 at 2.72 Å) [anticuboctahedron]", "Ru4": "4 Cr at 2.63 Å and 8 Ru at 2.64 to 2.71 Å [anticuboctahedron]", "Ru5": "12 Ru at 2.63 to 2.72 Å [anticuboctahedron]"}, "lowest_mixture_of_other_formulas": [{"formula": "Ru", "share_of_atoms": 0.833}, {"formula": "Cr", "share_of_atoms": 0.167}], "energy_above_that_mixture_meV_per_atom": 41}, "structure": {"cell": {"a": 4.254, "b": 2.703, "c": 13.961}, "sites": [["Cr", "2a", 0, 0, 0], ["Ru", "2a", 0, 0, 0.3335], ["Ru", "2a", 0, 0, 0.6659], ["Ru", "2b", 0.5, 0, 0.11], ["Ru", "2b", 0.5, 0, 0.4473], ["Ru", "2b", 0.5, 0, 0.7794]], "relaxed_in": "r²SCAN", "before_relaxation": {"source": "a calculated one from the Alexandria database", "space_group": "Amm2", "cell": {"a": 4.282, "b": 2.716, "c": 14.006}, "sites": [["Cr", "2a", 0, 0, 0], ["Ru", "2a", 0, 0, 0.3355], ["Ru", "2a", 0, 0, 0.6624], ["Ru", "2b", 0.5, 0, 0.1086], ["Ru", "2b", 0.5, 0, 0.4465], ["Ru", "2b", 0.5, 0, 0.7784]]}}, "notes_on_the_results": {"notes": ["Another structure of this formula, one from Alexandria in space group Cm, lies 7 meV per atom below the crystal. That structure has a formation energy of 0.034 eV per atom and 13.4 Å³ per atom, and is listed with 6 atoms in its primitive cell. On its own mesh of k-points, that structure's gap is zero in r²SCAN."]}, "run_times": {"relaxation_and_ground_state": ["The learned potential PET-OMat, first guess at the structure, which DFT may not use (6 atoms): 9 s on 4 vCPUs (AMD EPYC).", "r²SCAN single point, 3 runs (6 atoms, spin-polarised): from 24 s (120 k-points) to 62 s (560 k-points, light settings) on 4 vCPUs (Intel Xeon), summing to 2.2 min.", "r²SCAN relaxation, 8 runs (spin-polarised): from 14 s (6 atoms, 450 k-points, 7 steps) to 53 s (12 atoms, 240 k-points, 5 steps) on 16 vCPUs, summing to 4.6 min.", "r²SCAN single point, 11 runs (6 atoms): from 8 s (560 k-points, light settings) to 76 s (1,080 k-points, spin-polarised) on 4 vCPUs (Intel Xeon), summing to 7.7 min.", "r²SCAN single point, 12 runs (spin-polarised): from 11 s (12 atoms, 270 k-points, light settings) to 91 s (12 atoms, 540 k-points) on 16 vCPUs (Intel Xeon), summing to 7.4 min.", "r²SCAN single point with band energies (12 atoms, 540 k-points, bands at 401 k-points, spin-polarised): 3.3 min on 16 vCPUs (Intel Xeon).", "Together these used 4.8 vCPU-hours."]}}